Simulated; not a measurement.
{"formula": "CaRh2B2", "space_group": "Fddd", "property": "electron–phonon coupling and superconductivity", "method": {"name": "Harmonic phonons and their coupling to the electrons by linear response in r²SCAN, without spin–orbit coupling, and then the isotropic Eliashberg equations, with an assumed μ* of 0.13, the conventional value (arXiv:cond-mat/9604124), which we take at the phonons' root mean square energy", "program": "dft", "known_error": "In our tests on 39 superconductors it gave 0.3 to 5.5 times the measured transition temperature, and typically 1.3 times, on 20 its λ was typically 1.5 times the value inferred from experiment, and a few metals that hardly superconduct, or don't, got transitions of up to 12 K."}, "notes": ["The mesh of phonons stands for a supercell 12 Å wide. The electrons' smearing of 0.4 eV, with which the phonons were calculated, can hide a weak charge-density wave. For the sums over the Fermi surface, the phonons and their coupling were interpolated onto a much denser mesh.", "A transition temperature of zero means that none was found down to 0.1 K."], "values": {"electron_phonon_coupling_lambda": 0.22, "lambda_by_the_element_that_moves": {"Ca": 0.04, "Rh": 0.09, "B": 0.09}, "three_lowest_branches_share_of_lambda_percent": 20, "most_strongly_coupled_share_of_the_zone_that_gives_half_of_lambda_percent": 28, "superconducting_temperature_K": 0.0, "superconducting_temperature_at_other_mu_star_K": {"0.10": 0, "0.16": 0}, "superconducting_temperature_anisotropic_K": 0.0, "sommerfeld_coefficient_with_phonon_enhancement_mJ_per_K2_per_mol_of_formula_units": 2.2, "states_of_both_spins_at_fermi_level_per_eV_per_atom": 0.15, "plasma_energy_eV": 2.4, "root_mean_square_fermi_speed_1e6_m_per_s": 0.45, "coupling_weighted_logarithmic_mean_phonon_energy_meV": 25, "coupling_weighted_root_mean_square_phonon_energy_meV": 37, "lambda_times_mean_square_phonon_energy_meV2": 310, "phonon_energy_below_which_half_of_lambda_lies_meV": 24, "highest_phonon_energy_meV": 99}, "structure": {"origin_choice": 2, "cell": {"a": 5.922, "b": 9.225, "c": 10.515}, "sites": [["Ca", "8a", 0.125, 0.125, 0.125], ["Rh", "16g", 0.125, 0.125, 0.4946], ["B", "16f", 0.125, 0.4489, 0.125]], "relaxed_in": "r²SCAN", "starting_structure": "a measured one from the Crystallography Open Database"}, "ground_state": {"method": "r²SCAN", "program": "dft", "energy_above_hull_meV_per_atom": 0, "magnetic_order": "none"}, "notes_on_the_results": {"notes": ["With an eighth of the points on the mesh for the Fermi surface, λ comes out 1% lower. The full mesh's density of states is within 3% of the converged one. The phonons' own mesh wasn't refined. At q = (0.5, 0.5, 0.5) in the reciprocal axes of the cell that is given, where a distortion would double the primitive cell, the phonons are merely interpolated, so an instability there could be missed."]}, "run_times": {"this_property": ["r²SCAN single point, 2 runs (10 atoms): 7 s (72 k-points) and 25 s (9×9×9 k-mesh) on 4 vCPUs (AMD EPYC).", "r²SCAN relaxation (10 atoms, 256 k-points, 3 steps): 7 s on 16 vCPUs (AMD EPYC).", "r²SCAN DFPT electron–phonon coupling with its ground state, Boltzmann resistivity and Eliashberg equations (10 atoms, 432 k-points, 16-point q-mesh, 8,192-point fine k- and q-mesh): 4.0 h on 60 vCPUs (Intel Xeon).", "Together these used 237 vCPU-hours."]}}